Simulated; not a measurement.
{"formula": "Cu3P2S8", "space_group": "P-3m1", "property": "phonon spectrum", "method": {"name": "harmonic phonons by finite displacements in r²SCAN+rVV10", "program": "The DFT code for the forces and phonopy 4.13 for the interpolation, with our own scripts for the force constants and sums", "known_error": "In our tests on crystals that r²SCAN makes magnetic metals, the highest optical frequency at Γ, without any longitudinal shift, was typically 4% from the measured one and at worst 19% (12 crystals), but it gave a stable ferromagnet (hcp Co) a large imaginary mode in two programs."}, "notes": ["The force constants are from frozen waves at 4 distinct wavevectors, on a superlattice that is at least 11 Å across. The softest waves were calculated again with more k-points.", "The electrons are smeared by 0.15 eV, which weakens any anomaly that comes from the Fermi surface.", "The sums over the modes are given whether or not the crystal survives to each temperature, and leave out anharmonicity, thermal expansion, the electrons' part and the spins' part.", "The k-points can move a metal's low modes far: in our tests a denser mesh raised one by half in one metal, and made a large imaginary one real in another.", "The spectrum is that of this magnetic state, and weak moments that the real metal lacks could hide an instability.", "An instability that the Fermi surface causes between the calculated wavevectors could be missed, as could a weak one to a uniform strain.", "The Debye temperature is that of a Debye spectrum with the same mean frequency, and can lie far from the usual one, which rests on the sound waves.", "The dispersion's lines are in the reciprocal axes of the conventional cell, and run from Γ up to the wave that doubles the primitive cell. A point with * is interpolated, which is least sure for the lowest branches, and can make a real mode imaginary.", "The remaining notes are on the crystal's structure and ground state.", "r²SCAN+rVV10 can give a metal moments that are too large, or that the real one lacks, and can choose the wrong order."], "caution": "Some of these results are doubtful; see the notes after them.", "values": {"has_imaginary_modes": null, "highest_frequency_cm-1": 639, "optical_frequencies_at_gamma_cm-1": [37, 37, 85, 110, 112, 112, 121, 121, 136, 136, 153, 162, 172, 172, 203, 203, 213, 213, 230, 249, 254, 254, 274, 274, 274, 279, 279, 281, 415, 425, 506, 506, 516, 516, 608, 616], "frequencies_at_zone_boundary_cm-1": {"A": [6, 6, 62, 76, 76, 85, 103, 103, 111, 111, 122, 146, 146, 149, 149, 160, 189, 207, 207, 220, 220, 235, 248, 248, 249, 256, 271, 271, 276, 288, 288, 418, 427, 507, 507, 520, 520, 612, 639], "L": [26, 52, 57, 70, 78, 79, 80, 93, 114, 117, 132, 138, 144, 163, 164, 167, 201, 205, 206, 220, 222, 232, 244, 244, 250, 262, 268, 269, 278, 279, 281, 421, 424, 507, 510, 516, 522, 614, 622], "M": [33, 37, 40, 48, 74, 77, 87, 105, 107, 119, 130, 130, 153, 156, 157, 170, 188, 197, 211, 213, 220, 227, 240, 246, 251, 270, 272, 275, 278, 281, 283, 418, 422, 505, 506, 516, 522, 609, 612]}, "dispersion_cm-1": {"(ζ, 0, 0)": {"ζ = 0": [0, 0, 0, 37, 37, 85, 110, 112, 112, 121, 121, 136, 136, 153, 162, 172, 172, 203, 203, 213, 213, 230, 249, 254, 254, 274, 274, 274, 279, 279, 281, 415, 425, 506, 506, 516, 516, 608, 616], "ζ = 1/4*": [24, 27, 36, 41, 47, 82, 102, 106, 109, 122, 125, 140, 145, 146, 159, 172, 181, 201, 205, 213, 218, 228, 245, 251, 252, 271, 272, 274, 279, 280, 282, 416, 424, 505, 506, 516, 519, 608, 614], "ζ = 1/2": [33, 37, 40, 48, 74, 77, 87, 105, 107, 119, 130, 130, 153, 156, 157, 170, 188, 197, 211, 213, 220, 227, 240, 246, 251, 270, 272, 275, 278, 281, 283, 418, 422, 505, 506, 516, 522, 609, 612]}, "(ζ, ζ, 0)": {"ζ = 0": [0, 0, 0, 37, 37, 85, 110, 112, 112, 121, 121, 136, 136, 153, 162, 172, 172, 203, 203, 213, 213, 230, 249, 254, 254, 274, 274, 274, 279, 279, 281, 415, 425, 506, 506, 516, 516, 608, 616], "ζ = 1/3*": [37, 43, 43, 64, 69, 69, 77, 106, 106, 129, 129, 129, 152, 152, 158, 169, 198, 198, 198, 221, 221, 224, 244, 246, 246, 266, 275, 275, 278, 278, 284, 420, 420, 503, 512, 512, 523, 610, 610], "ζ = 1/2": [33, 37, 40, 48, 74, 77, 87, 105, 107, 119, 130, 130, 153, 156, 157, 170, 188, 197, 211, 213, 220, 227, 240, 246, 251, 270, 272, 275, 278, 281, 283, 418, 422, 505, 506, 516, 522, 609, 612]}, "(0, 0, ζ)": {"ζ = 0": [0, 0, 0, 37, 37, 85, 110, 112, 112, 121, 121, 136, 136, 153, 162, 172, 172, 203, 203, 213, 213, 230, 249, 254, 254, 274, 274, 274, 279, 279, 281, 415, 425, 506, 506, 516, 516, 608, 616], "ζ = 1/4*": [16, 16, 39, 52, 52, 85, 109, 109, 111, 119, 119, 137, 137, 161, 162, 162, 176, 204, 204, 218, 218, 230, 249, 251, 251, 270, 271, 271, 276, 284, 284, 417, 426, 507, 507, 518, 518, 610, 628], "ζ = 1/2": [6, 6, 62, 76, 76, 85, 103, 103, 111, 111, 122, 146, 146, 149, 149, 160, 189, 207, 207, 220, 220, 235, 248, 248, 249, 256, 271, 271, 276, 288, 288, 418, 427, 507, 507, 520, 520, 612, 639]}}, "density_of_states": {"bin_width_cm-1": 40, "percent_of_modes": [5, 9, 10, 13, 7, 12, 19, 4, 0, 0, 5, 0, 8, 2, 0, 5]}, "mean_frequency_cm-1": 241, "mean_frequency_by_element_cm-1": {"Cu": 131, "P": 392, "S": 245}, "debye_temperature_of_the_mean_frequency_K": 463, "widest_gap_cm-1": 127, "branch_groups": [{"branches": 31, "range_cm-1": [0, 288], "kinetic_energy_percent": {"S": 63, "Cu": 29}}, {"branches": 2, "range_cm-1": [415, 427], "kinetic_energy_percent": {"S": 99}}, {"branches": 4, "range_cm-1": [503, 523], "kinetic_energy_percent": {"P": 58, "S": 42}}, {"branches": 2, "range_cm-1": [608, 639], "kinetic_energy_percent": {"P": 61, "S": 39}}], "zero_point_energy_meV_per_atom": 44.9, "vibrational_free_energy_meV_per_atom": {"50 K": 44, "100 K": 41, "200 K": 24, "298 K": -2, "600 K": -121, "1000 K": -337}, "vibrational_entropy_J_per_K_mol_atoms": {"50 K": 3.9, "100 K": 10.1, "200 K": 21.1, "298 K": 29.2, "600 K": 45.4, "1000 K": 57.8}, "isochoric_heat_capacity_J_per_K_mol_atoms": {"50 K": 5.9, "100 K": 12.4, "200 K": 19.0, "298 K": 21.7, "600 K": 24.0, "1000 K": 24.6}, "isochoric_specific_heat_at_298_K_J_per_g_K": 0.553, "mean_on_site_force_constant_N_per_m": {"Cu": 92, "P": 351, "S": 149}, "rms_displacement_along_one_axis_at_298_K_Å": null, "rms_displacement_along_one_axis_at_0_K_Å": null, "rms_displacement_by_axis_at_298_K_Å": null}, "structure": {"cell": {"a": 7.296, "c": 5.901}, "sites": [["Cu", "3e", 0.5, 0, 0], ["P", "2d", "1/3", "2/3", 0.367], ["S", "2d", "1/3", "2/3", 0.7001], ["S", "6i", 0.1855, 0.8145, 0.2136]], "relaxed_in": "r²SCAN+rVV10", "starting_structure": "a calculated one from the Open Quantum Materials Database"}, "ground_state": {"method": "r²SCAN+rVV10", "program": "dft", "energy_above_hull_meV_per_atom": 64, "magnetic_order": "ferromagnetic", "kind_of_order_is_decided_in_this_method": false}, "notes_on_the_results": {"notes": ["The mode of 6 cm⁻¹ at A is within the calculation's noise of zero, and so might be imaginary.", "The zone's boundary is listed only where a wave doubles the cell. The softest mode there has 81% of its kinetic energy on Cu and 18% on S. Cu moves furthest.", "A mode at Γ or on the zone's boundary is too soft, beside the calculation's noise, to be sure of its frequency or that it's real, so the displacements are unsettled and may be far off, and the sums at 50 to 200 K are less sure than the rest.", "It's calculated as a metal, without LO–TO splitting, so if the real crystal has a gap, the top of each band of modes may be too low.", "The forces are those of its calculated ferromagnetic order at 0 K.", "The remaining notes are on the crystal's structure and ground state.", "The crystal's relaxation moved far from the starting structure.", "The crystal's strongest bonds, judged by their lengths, formed layers before its relaxation, and now form a three-dimensional network.", "The magnetic order is undecided, since the lowest states are too close to rank with confidence.", "The gap depends on the order: in r²SCAN+rVV10 and on the same k-points, another state, with opposed spins and no net moment, has a gap of 0.27 eV.", "The ground state's bands, in r²SCAN+rVV10, touch or overlap only slightly, and that functional can close a real gap."]}, "run_times": {"this_property": ["r²SCAN+rVV10 single point, 74 runs (spin-polarised): from 22 s (13 atoms, 216 k-points) to 9.7 min (26 atoms, 320 k-points) on 16 vCPUs, summing to 3.5 h.", "phonopy, phonon spectrum and thermal properties from given force constants (13 atoms): 2 s on 4 vCPUs (AMD EPYC).", "phonopy, phonon density of states from given force constants (13 atoms): 2 s on 4 vCPUs (AMD EPYC).", "phonopy, phonon dispersion from given force constants (13 atoms): 2 s on 4 vCPUs (AMD EPYC).", "Together these used 56 vCPU-hours."]}}